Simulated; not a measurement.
{"material": "amorphous In₅₈Sn₄₂ oxide", "family": "amorphous oxide semiconductors", "design": {"base": "Sn", "second": "In", "second_percent": 58, "third": null, "third_percent": 0, "fourth": null, "fourth_percent": 0}, "nominal_atomic_percent": {"In": 21.4, "O": 63.1, "Sn": 15.5}, "method": "One cell of this glass, which learned potentials quenched from the melt and DFT then relaxed. One cell's values scatter about the glass's. Springs kept the hot anions from pairing. So fast a quench leaves more disorder than a real glass has, and the composition may really crystallise or unmix. VASP then calculated the cells in r²SCAN+rVV10 at one k-point, without spin. A cell counts as relaxed if no force is over 0.15 eV/Å. A learned potential proposes how the ions follow a strain or a field, and directions in which it slides are pinned. That can leave one cell's modulus a fifth too high. The moduli are Voigt's averages, an upper bound. Neighbours are counted within 1.32 times the cation's usual distance to its three nearest anions, and their means are over the cations. The mean bond length averages each kind of bond's median. The formation energy is from the elements' crystals and molecules, whose runs had their own cutoff and k-meshes, with no correction. The electrons' responses are plain r²SCAN's. ε∞ is from our DFT code, by perturbation theory on a 3×3×3 mesh, with the cells as VASP had relaxed them. The ions' part of κ is VASP's, with Born charges from a finite field at one k-point. The spectrum is VASP's, of independent electrons on a 3×3×3 mesh, with the empty bands raised by HSE06's shift. Tauc's line is fitted where α is 30,000 to 200,000 per cm, and no gap is given where it ends well below the cells' lowest transitions. The index is at 633 nm, from our DFT code's ε∞, with that spectrum's dispersion.", "check_against_measurements": {"summary": "Against measurements on dense films and bulk glasses of oxides and oxynitrides, this method's mean error, and its root-mean-square error in a change, were: density 1% low and 5% (45 cases); Young's modulus 18% low and 21% (29 cases); index 1% high and 3% (34 cases); dielectric constant κ 3% low and 37% (76 cases); Tauc gap 13% low and 23% (31 cases, and 1 with no value). Over amorphous materials of all sorts, they were 1% high and 2% for 50 bond lengths, and 1% high and 13% for 53 coordination numbers. No formation energy or thermal conductivity was compared. Those cases had ε∞ from VASP's finite field at one k-point, so the index and κ with our DFT code's ε∞ haven't been compared with measurements.", "properties": {"density": {"bar": "met", "least_change_taken_as_resolved": "12%"}, "Young's modulus": {"bar": "missed, with an error in a change of 21% (23% among films), against a bar of 11% and 64% for predicting no change", "least_change_taken_as_resolved": "26%"}, "refractive index": {"bar": "missed, with an error in a change of 4.1% among films, against a bar of 3.5% and 19% for predicting no change", "least_change_taken_as_resolved": "7%"}, "dielectric constant κ": {"bar": "missed, with an error in a change of 37% (45% among films), against a bar of 15% and 90% for predicting no change", "least_change_taken_as_resolved": "57%"}, "mean bond length": {"bar": "missed, with an error in a change of 2.7% among films, against a bar of 2% and 22% for predicting no change", "least_change_taken_as_resolved": "4%"}, "mean coordination number": {"bar": "missed, with an error in a change of 13% (15% among films), against a bar of 10% and 69% for predicting no change", "least_change_taken_as_resolved": "17%"}}}, "atoms_in_the_cell": {"In": 22, "O": 65, "Sn": 16}, "density_g_per_cm3": 6.732, "youngs_modulus_gpa": 116.56, "mean_coordination": 5.658, "mean_bond_length_angstrom": 2.112, "formation_energy_ev_per_atom": -1.767, "static_dielectric_constant": 14.493, "refractive_index": 2.17, "bulk_modulus_gpa": 112.893, "shear_modulus_gpa": 43.888, "electronic_dielectric_constant": 4.415, "hse06_gap_between_levels_at_gamma_ev": 2.151, "failures": [], "structure_from_the_learned_potential": {"cubic_cell_side_angstrom": 11.052, "positions_angstrom": {"In": [[6.527, 3.095, 4.052], [11.006, 7.007, 7.477], [3.242, 5.915, 7.341], [1.654, 7.21, 4.556], [3.941, 3.124, 1.556], [4.482, 0.475, 9.919], [5.659, 6.836, 1.712], [7.864, 7.03, 10.324], [4.674, 10.589, 1.824], [9.338, 1.475, 6.066], [1.411, 9.521, 2.146], [9.149, 7.857, 2.571], [0.306, 4.056, 3.495], [9.001, 4.81, 1.596], [9.259, 4.2, 9.174], [8.739, 6.135, 5.23], [2.409, 1.042, 4.298], [6.909, 4.189, 7.134], [2.791, 9.879, 6.746], [7.876, 1.246, 8.982], [8.501, 9.109, 7.685], [9.486, 10.52, 0.641]], "O": [[6.488, 0.776, 10.456], [8.661, 1.189, 1.542], [4.969, 10.42, 8.011], [5.895, 2.05, 6.055], [0.427, 6.275, 1.226], [6.148, 1.099, 2.386], [1.248, 5.671, 6.428], [7.339, 3.696, 2.157], [10.563, 3.365, 1.718], [7.876, 7.712, 4.184], [2.952, 10.621, 2.99], [8.161, 1.969, 4.411], [4.527, 9.479, 5.548], [3.349, 4.832, 9.234], [9.591, 7.64, 8.951], [6.714, 8.369, 6.523], [10.847, 3.034, 5.178], [5.537, 3.31, 8.368], [6.68, 10.42, 4.541], [7.065, 8.678, 9.234], [9.505, 5.624, 10.718], [4.056, 5.313, 1.98], [1.02, 8.951, 0.141], [10.893, 1.815, 7.48], [9.517, 11.036, 9.687], [2.531, 7.839, 2.74], [3.75, 1.19, 0.807], [3.409, 1.82, 8.855], [2.19, 3.295, 7.323], [0.004, 8.559, 3.584], [4.311, 4.385, 6.09], [7.4, 5.203, 8.973], [1.204, 7.178, 9.173], [10.294, 10.206, 7.297], [7.786, 6.584, 1.495], [8.45, 2.781, 7.612], [9.838, 5.63, 3.469], [1.301, 10.832, 5.454], [0.247, 0.164, 1.588], [4.043, 9.731, 10.832], [5.834, 6.539, 10.734], [3.468, 8.165, 8.121], [3.261, 7.085, 0.007], [0.312, 4.222, 8.922], [5.473, 3.487, 0.133], [8.379, 9.756, 2.251], [2.127, 3.55, 0.447], [9.566, 10.949, 4.663], [5.523, 8.804, 2.502], [5.262, 6.243, 8.001], [3.615, 0.907, 6.028], [9.713, 5.206, 7.006], [1.876, 10.244, 8.684], [1.817, 2.448, 2.913], [5.569, 6.476, 3.81], [9.636, 7.935, 6.132], [8.374, 2.782, 10.409], [7.231, 4.71, 5.241], [9.468, 8.366, 0.469], [3.511, 6.795, 5.412], [1.226, 8.383, 6.23], [4.504, 3.314, 3.605], [1.975, 5.318, 3.551], [7.659, 0.067, 7.219], [0.863, 1.659, 10.148]], "Sn": [[5.371, 4.903, 9.679], [2.352, 6.26, 1.514], [5.998, 8.41, 4.495], [2.592, 8.604, 9.951], [2.069, 3.269, 9.457], [5.784, 0.013, 6.218], [10.772, 9.567, 5.395], [8.001, 0.313, 3.302], [0.207, 0.297, 8.705], [4.053, 5.225, 4.235], [0.865, 2.006, 1.122], [10.872, 7.264, 10.63], [7.046, 2.213, 0.795], [5.481, 8.275, 8.094], [4.104, 2.61, 7.049], [0.312, 3.864, 6.892]]}}, "structure_relaxed_by_dft": {"cubic_cell_side_angstrom": 11.047, "positions_angstrom": {"In": [[6.518, 3.092, 4.049], [11.0, 7.003, 7.465], [3.241, 5.935, 7.332], [1.642, 7.191, 4.543], [3.943, 3.119, 1.556], [4.476, 0.471, 9.913], [5.66, 6.833, 1.717], [7.86, 7.028, 10.327], [4.668, 10.586, 1.823], [9.321, 1.491, 6.057], [1.417, 9.512, 2.144], [9.152, 7.84, 2.572], [0.303, 4.05, 3.497], [8.993, 4.801, 1.59], [9.253, 4.198, 9.172], [8.717, 6.139, 5.226], [2.412, 1.047, 4.298], [6.902, 4.21, 7.138], [2.785, 9.866, 6.728], [7.873, 1.253, 8.977], [8.507, 9.107, 7.687], [9.486, 10.511, 0.644]], "O": [[6.482, 0.781, 10.452], [8.653, 1.184, 1.544], [4.995, 10.423, 8.019], [5.887, 2.049, 6.058], [0.426, 6.268, 1.219], [6.134, 1.104, 2.387], [1.244, 5.66, 6.411], [7.324, 3.705, 2.156], [10.552, 3.36, 1.714], [7.866, 7.716, 4.18], [2.956, 10.606, 3.002], [8.154, 1.973, 4.403], [4.533, 9.471, 5.561], [3.344, 4.836, 9.214], [9.59, 7.635, 8.942], [6.722, 8.358, 6.528], [10.842, 3.018, 5.175], [5.536, 3.313, 8.366], [6.668, 10.421, 4.534], [7.071, 8.677, 9.24], [9.508, 5.622, 10.713], [4.068, 5.308, 1.98], [1.013, 8.951, 0.131], [10.862, 1.816, 7.492], [9.512, 11.033, 9.683], [2.523, 7.818, 2.724], [3.726, 1.189, 0.799], [3.415, 1.836, 8.866], [2.171, 3.261, 7.31], [0.005, 8.555, 3.58], [4.282, 4.381, 6.089], [7.398, 5.208, 8.988], [1.208, 7.175, 9.155], [10.314, 10.175, 7.311], [7.778, 6.572, 1.497], [8.433, 2.792, 7.608], [9.836, 5.633, 3.47], [1.295, 10.831, 5.445], [0.259, 0.165, 1.58], [4.045, 9.715, 10.83], [5.821, 6.553, 10.727], [3.474, 8.163, 8.115], [3.248, 7.066, 11.039], [0.312, 4.231, 8.919], [5.469, 3.489, 0.129], [8.387, 9.741, 2.257], [2.125, 3.575, 0.449], [9.555, 10.941, 4.671], [5.509, 8.8, 2.501], [5.276, 6.24, 7.982], [3.608, 0.904, 6.03], [9.701, 5.201, 6.994], [1.894, 10.249, 8.679], [1.814, 2.447, 2.912], [5.578, 6.467, 3.817], [9.631, 7.931, 6.121], [8.383, 2.781, 10.418], [7.216, 4.71, 5.237], [9.463, 8.357, 0.466], [3.506, 6.803, 5.397], [1.231, 8.371, 6.22], [4.492, 3.303, 3.611], [1.979, 5.297, 3.547], [7.672, 0.069, 7.209], [0.866, 1.661, 10.145]], "Sn": [[5.364, 4.908, 9.679], [2.353, 6.228, 1.504], [5.99, 8.407, 4.495], [2.592, 8.599, 9.944], [2.065, 3.275, 9.452], [5.793, 0.017, 6.22], [10.768, 9.563, 5.394], [7.999, 0.307, 3.3], [0.213, 0.294, 8.705], [4.058, 5.222, 4.236], [0.868, 2.011, 1.122], [10.869, 7.255, 10.617], [7.043, 2.214, 0.797], [5.49, 8.272, 8.1], [4.098, 2.608, 7.053], [0.307, 3.859, 6.888]]}}, "run_times": ["r²SCAN response to a field in our DFT code, 4 runs (103 atoms): 29 to 44 s each on one H100."]}